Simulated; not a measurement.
{"material": "amorphous SiO₂/largely crystalline HfO₂ with an oxide layer of Yb", "family": "dipole layers between amorphous silica and largely crystalline hafnia", "design": {"dopant": "Yb", "codopant": null, "share": 50}, "added_cations_1e14_per_cm2": {"Yb": 7.26}, "method": "Learned potentials made this structure. NEP89 quenched the two films, and PET-MAD relaxed them, and then, with every mass set to 25 u, melted the middle of the stack at 5000 K, held it at 3200 K for 4.5 ps, cooled it to 1400 K in 9 ps and then to 100 K, and relaxed it. r²SCAN in VASP at 420 eV (PAW, Γ point, dipole correction) then relaxed it for up to 12 steps, towards 0.12 eV/Å. Atoms tagged 0 stayed where the potentials put them, and those tagged 2 moved as one body. A threshold shift is the vacuum step of a blank, which is the same stack with a layer of HfO₂, less this stack's. The learned potential is poor for open 4f shells, so it melted Lu in place of Yb, and only the DFT relaxation tells the two apart. There Yb is trivalent, with its 4f electrons held in the core, so their levels are left out of the gap. Our DFT code has no PAW file of Eu, Gd or Yb with 4f in the core, so VASP calculated these cells. The undoped ones are our DFT code's.", "check_against_measurements": "This method missed its check: for six elements, differences between mean shifts were 0.32 V off, where 0.25 was allowed and predicting no change gives 0.44. That supports a large change's direction, and not its size. The other quantities are unchecked. No measured shift was compared for Yb.", "limits": "There is no silicon channel, gate metal or fixed charge, and the layer was put at the interface by hand. The potentials have no explicit long-range electrostatics. PET-MAD's energies favour large dipoles more than r²SCAN's do, so it probably exaggerates differences between layers. The slab's free faces can set its gap. The melt's height is fixed by an assumed volume for each oxide, which the added thickness mostly repeats.", "note": "This is one small glass. Its step scatters from glass to glass by 0.6 to 1.2 V, depending on the layer, so only the mean of many is a prediction. A state's shares are of its weight inside VASP's PAW spheres, and another division would give other shares.", "zero_of_the_shifts": "The blank only adds HfO₂ to HfO₂, which should shift nothing, yet its vacuum step lies 0.26 ± 0.05 V from that of the stack with no layer, for an unknown cause. So the zero of these shifts is unsure by about that much, and those from the blank were mostly more negative than the measured ones.", "threshold_shift_of_all_cells_V": {"mean": -0.272, "standard_error": 0.088, "cells": 127, "mean_from_the_stack_with_no_layer": -0.004}, "r2SCAN": {"vacuum_step_hafnia_less_silica_eV": -1.281, "slab_gap_eV": 4.101, "highest_filled_state_shares": {"O": 0.92, "Si": 0.0, "Hf": 0.02, "Yb": 0.06}, "lowest_empty_state_shares": {"O": 0.18, "Si": 0.0, "Hf": 0.81, "Yb": 0.01}, "threshold_shift_V": -0.344, "largest_force_left_eV_per_angstrom": 0.181, "dopants": {"Yb": {"effective_coordination_number": 5.38, "oxygen_bond_angstrom": 2.211, "share_of_its_oxygens_on_Si": 0.45, "share_of_its_oxygens_on_Hf": 0.65}}, "Si_O_Si_bridges": 41, "oxygens_on_one_Si": 14, "O_O_bonds": 0}, "structure_from_the_learned_potentials": {"cell_angstrom": [10.5, 10.5, 29.0], "elements": "O Si O O O O O O O O O O O Si Si Si O O Si Si O O O O Si Si O Si Si O Si O Si O O O O Si O Si Si O O O Si O O O O O Si O O O O O O O Si O Si O Si O O Si Si Si Si O O O O Hf O O O Hf O O O Hf O O Hf O O Hf Hf O O Hf O O O O Hf O O O O Hf Hf O Hf O Hf Hf O Hf O O O Hf O O Hf O O Hf O O O Hf Hf O Hf O O O O Hf Hf O O Hf O O O O O Hf O O Yb Yb O O Yb Yb Yb O O O O O O O Yb O Yb O O Yb", "tags": "10011000111011110011001000001110011011000111110101101001111000011100110012112122211122112221111112212122222121121222112122112111221221122111222111111111111111111111", "positions_angstrom": [[7.854, 7.745, 15.845], [8.002, 7.991, 6.083], [7.133, 3.147, 7.454], [7.98, 6.55, 9.59], [3.559, 4.401, 10.748], [8.863, 3.274, 5.546], [6.727, 7.056, 5.696], [1.797, 2.548, 8.533], [1.21, 8.803, 10.883], [2.761, 8.172, 12.961], [3.789, 9.188, 10.733], [3.029, 1.208, 6.619], [10.093, 10.498, 11.954], [7.005, 7.7, 14.444], [0.607, 3.876, 11.442], [3.435, 4.219, 12.371], [7.755, 9.486, 5.421], [6.931, 1.698, 5.197], [2.638, 8.271, 11.357], [6.169, 0.106, 13.61], [6.109, 5.636, 7.829], [7.339, 0.576, 7.557], [1.066, 5.004, 10.37], [2.779, 5.827, 8.434], [5.842, 5.8, 6.242], [6.678, 1.872, 8.324], [9.803, 2.257, 8.002], [6.895, 0.259, 5.998], [4.865, 9.15, 9.529], [3.402, 5.609, 13.152], [2.454, 6.783, 13.793], [10.271, 7.116, 8.214], [10.006, 3.238, 6.683], [1.301, 0.639, 14.002], [6.677, 0.826, 12.275], [5.298, 10.439, 6.001], [6.131, 5.376, 10.624], [5.841, 1.043, 10.876], [10.113, 4.796, 7.129], [2.876, 5.554, 6.835], [8.895, 7.682, 8.872], [6.803, 2.042, 9.936], [7.311, 4.007, 13.392], [7.975, 6.868, 13.402], [10.456, 9.745, 10.578], [0.176, 2.574, 10.588], [8.03, 8.326, 7.667], [1.903, 3.446, 12.442], [1.516, 6.285, 6.25], [6.93, 9.226, 13.893], [10.28, 0.026, 13.592], [4.183, 9.732, 8.166], [6.024, 10.141, 10.034], [0.881, 2.665, 6.034], [4.234, 6.1, 6.111], [9.274, 8.787, 9.997], [2.876, 6.84, 10.729], [4.337, 1.372, 11.282], [2.582, 5.474, 9.994], [3.01, 3.944, 6.641], [10.464, 6.344, 6.79], [6.355, 4.455, 5.426], [4.367, 0.51, 7.204], [9.785, 4.321, 12.261], [0.365, 0.315, 9.415], [6.32, 6.273, 9.322], [2.219, 2.569, 6.953], [7.271, 3.165, 5.841], [0.413, 1.905, 9.145], [5.491, 7.673, 9.308], [9.401, 7.14, 5.784], [5.075, 1.674, 8.107], [7.322, 1.959, 20.18], [9.104, 10.188, 23.375], [5.392, 3.786, 18.997], [5.219, 1.692, 17.539], [5.604, 8.724, 21.982], [6.119, 3.276, 14.732], [2.104, 0.947, 21.795], [2.105, 3.472, 21.984], [7.355, 0.981, 23.751], [7.314, 8.216, 17.769], [6.975, 10.036, 17.091], [7.813, 3.084, 15.832], [7.354, 7.606, 22.272], [3.853, 6.232, 23.743], [0.925, 6.389, 13.621], [2.037, 6.234, 19.358], [2.105, 10.189, 23.376], [3.856, 9.04, 23.803], [9.102, 0.941, 21.792], [5.434, 1.731, 19.508], [8.046, 4.783, 19.151], [9.244, 7.411, 17.946], [3.7, 2.471, 20.216], [7.406, 7.306, 19.97], [4.506, 6.482, 16.366], [3.855, 0.982, 23.747], [2.105, 8.722, 21.984], [2.807, 10.143, 16.914], [5.605, 6.198, 21.79], [3.347, 8.976, 18.569], [3.854, 2.357, 22.276], [9.104, 3.467, 21.987], [5.605, 4.941, 23.372], [7.351, 3.791, 23.802], [3.853, 7.608, 22.273], [9.285, 6.295, 19.679], [7.353, 9.04, 23.798], [1.543, 1.14, 16.121], [3.62, 7.473, 20.001], [0.356, 3.788, 23.802], [4.101, 0.091, 19.455], [5.605, 10.19, 23.375], [9.106, 8.719, 21.984], [0.352, 6.23, 23.752], [9.057, 1.092, 19.678], [1.771, 7.673, 17.988], [9.108, 6.191, 21.791], [2.156, 1.265, 19.666], [2.099, 6.196, 21.793], [3.855, 3.791, 23.801], [3.312, 5.436, 17.96], [0.129, 8.96, 18.226], [0.354, 7.602, 22.277], [1.494, 9.921, 19.339], [6.229, 5.477, 19.512], [10.062, 9.093, 14.249], [0.355, 9.038, 23.803], [7.354, 6.232, 23.743], [4.831, 8.448, 17.271], [2.104, 4.94, 23.375], [7.353, 2.354, 22.277], [8.923, 9.717, 19.08], [2.094, 2.181, 17.888], [0.355, 2.354, 22.276], [5.604, 3.474, 21.981], [3.376, 1.865, 15.436], [0.315, 5.111, 18.915], [0.323, 2.003, 20.154], [5.607, 0.948, 21.794], [9.105, 4.939, 23.375], [0.352, 0.979, 23.747], [0.395, 7.472, 20.158], [7.808, 5.353, 11.884], [9.805, 7.043, 14.7], [9.24, 1.162, 14.158], [8.924, 1.996, 17.98], [8.428, 0.935, 16.192], [9.398, 3.444, 14.316], [9.573, 3.951, 17.37], [6.418, 1.174, 14.861], [5.603, 7.027, 14.771], [4.44, 3.248, 13.198], [0.166, 2.633, 15.96], [2.888, 6.938, 15.344], [6.16, 6.416, 17.798], [4.994, 4.49, 15.89], [3.242, 1.352, 13.161], [4.587, 10.365, 13.872], [3.841, 3.38, 17.353], [9.602, 5.13, 15.624], [10.481, 10.327, 16.796], [4.804, 0.072, 16.209]]}, "structure_after_r2SCAN": {"cell_angstrom": [10.5, 10.5, 29.0], "elements": "O Si O O O O O O O O O O O Si Si Si O O Si Si O O O O Si Si O Si Si O Si O Si O O O O Si O Si Si O O O Si O O O O O Si O O O O O O O Si O Si O Si O O Si Si Si Si O O O O Hf O O O Hf O O O Hf O O Hf O O Hf Hf O O Hf O O O O Hf O O O O Hf Hf O Hf O Hf Hf O Hf O O O Hf O O Hf O O Hf O O O Hf Hf O Hf O O O O Hf Hf O O Hf O O O O O Hf O O Yb Yb O O Yb Yb Yb O O O O O O O Yb O Yb O O Yb", "tags": "10011000111011110011001000001110011011000111110101101001111000011100110012112122211122112221111112212122222121121222112122112111221221122111222111111111111111111111", "positions_angstrom": [[7.748, 7.843, 15.732], [8.002, 7.991, 6.083], [7.133, 3.147, 7.454], [7.968, 6.548, 9.575], [3.544, 4.442, 10.728], [8.863, 3.274, 5.546], [6.727, 7.056, 5.696], [1.797, 2.548, 8.533], [1.21, 8.911, 10.927], [2.738, 8.195, 12.956], [3.803, 9.191, 10.739], [3.029, 1.208, 6.619], [9.968, 10.57, 11.861], [6.928, 7.772, 14.319], [0.578, 3.89, 11.396], [3.402, 4.248, 12.342], [7.755, 9.486, 5.421], [6.931, 1.698, 5.197], [2.622, 8.312, 11.357], [6.095, 0.176, 13.531], [6.109, 5.636, 7.829], [7.339, 0.576, 7.557], [1.04, 5.008, 10.321], [2.779, 5.827, 8.434], [5.842, 5.8, 6.242], [6.678, 1.872, 8.324], [9.803, 2.257, 8.002], [6.895, 0.259, 5.998], [4.868, 9.172, 9.531], [3.32, 5.629, 13.128], [2.365, 6.806, 13.75], [10.271, 7.116, 8.214], [10.006, 3.238, 6.683], [1.195, 0.692, 13.878], [6.619, 0.935, 12.23], [5.298, 10.439, 6.001], [6.083, 5.423, 10.619], [5.793, 1.11, 10.832], [10.113, 4.796, 7.129], [2.876, 5.554, 6.835], [8.895, 7.682, 8.872], [6.791, 2.092, 9.921], [7.256, 4.049, 13.316], [7.925, 6.923, 13.321], [10.429, 9.778, 10.544], [0.17, 2.564, 10.573], [8.03, 8.326, 7.667], [1.87, 3.47, 12.395], [1.516, 6.285, 6.25], [6.862, 9.291, 13.756], [10.174, 0.082, 13.488], [4.183, 9.732, 8.166], [6.008, 10.193, 10.022], [0.881, 2.665, 6.034], [4.234, 6.1, 6.111], [9.274, 8.78, 9.989], [2.787, 6.884, 10.703], [4.277, 1.427, 11.204], [2.558, 5.502, 9.984], [3.01, 3.944, 6.641], [10.464, 6.344, 6.79], [6.355, 4.455, 5.426], [4.367, 0.51, 7.204], [9.75, 4.35, 12.192], [0.372, 0.309, 9.362], [6.302, 6.294, 9.31], [2.219, 2.569, 6.953], [7.271, 3.165, 5.841], [0.415, 1.901, 9.131], [5.509, 7.708, 9.29], [9.401, 7.14, 5.784], [5.075, 1.674, 8.107], [7.217, 2.008, 19.982], [8.99, 10.256, 23.162], [5.294, 3.865, 18.837], [5.104, 1.8, 17.35], [5.489, 8.792, 21.768], [6.07, 3.325, 14.652], [1.99, 1.015, 21.582], [1.99, 3.541, 21.77], [7.24, 1.05, 23.537], [7.22, 8.294, 17.647], [6.825, 10.101, 16.988], [7.749, 3.129, 15.739], [7.239, 7.674, 22.058], [3.738, 6.3, 23.529], [0.832, 6.438, 13.542], [1.935, 6.311, 19.171], [1.99, 10.258, 23.163], [3.741, 9.108, 23.589], [8.988, 1.01, 21.579], [5.335, 1.814, 19.301], [7.94, 4.862, 18.976], [9.155, 7.479, 17.769], [3.584, 2.541, 20.01], [7.306, 7.378, 19.788], [4.457, 6.542, 16.222], [3.74, 1.05, 23.533], [1.99, 8.791, 21.771], [2.685, 10.209, 16.755], [5.49, 6.267, 21.576], [3.224, 9.051, 18.392], [3.739, 2.425, 22.062], [8.989, 3.536, 21.773], [5.49, 5.009, 23.158], [7.236, 3.86, 23.588], [3.738, 7.676, 22.06], [9.189, 6.362, 19.485], [7.238, 9.108, 23.585], [1.438, 1.196, 15.978], [3.494, 7.56, 19.824], [0.241, 3.857, 23.588], [3.998, 0.178, 19.231], [5.49, 10.259, 23.162], [8.991, 8.787, 21.77], [0.237, 6.298, 23.538], [8.952, 1.145, 19.5], [1.652, 7.75, 17.82], [8.993, 6.26, 21.577], [2.046, 1.336, 19.476], [1.984, 6.264, 21.579], [3.74, 3.859, 23.588], [3.237, 5.509, 17.83], [0.023, 9.022, 18.067], [0.239, 7.67, 22.063], [1.383, 10.002, 19.154], [6.124, 5.547, 19.335], [9.966, 9.144, 14.138], [0.24, 9.107, 23.59], [7.239, 6.301, 23.529], [4.697, 8.503, 17.118], [1.989, 5.008, 23.161], [7.238, 2.423, 22.063], [8.802, 9.779, 18.898], [1.982, 2.249, 17.716], [0.24, 2.422, 22.062], [5.489, 3.542, 21.768], [3.239, 1.925, 15.288], [0.218, 5.197, 18.757], [0.212, 2.071, 19.96], [5.492, 1.016, 21.581], [8.99, 5.007, 23.162], [0.237, 1.048, 23.534], [0.27, 7.56, 19.968], [7.781, 5.386, 11.83], [9.736, 7.112, 14.666], [9.136, 1.211, 14.062], [8.836, 2.04, 17.821], [8.311, 0.966, 16.077], [9.32, 3.484, 14.214], [9.474, 3.992, 17.241], [6.337, 1.23, 14.787], [5.515, 7.102, 14.625], [4.406, 3.27, 13.151], [0.074, 2.688, 15.834], [2.777, 6.946, 15.303], [6.072, 6.508, 17.645], [4.932, 4.557, 15.769], [3.155, 1.401, 13.079], [4.514, 10.424, 13.785], [3.714, 3.454, 17.186], [9.508, 5.174, 15.504], [10.366, 10.39, 16.648], [4.689, 0.131, 16.087]]}, "run_times": ["melt and quench of 2 cells with the learned potential PET-MAD, 64 runs (164 atoms): 2,050 to 5,884 s each on 4 vCPUs (AMD EPYC, Intel Xeon).", "r²SCAN relaxation in VASP, 128 runs (164 atoms): 921 to 14,231 s each on 16 vCPUs (AMD EPYC, Intel Xeon).", "HSE06 single point in VASP, 4 runs (164 atoms): 1,206 to 1,840 s each on 16 vCPUs (AMD EPYC)."]}